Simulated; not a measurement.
{"formula": "Ba3P2S8", "space_group": "P-3m1", "property": "electronic permittivity and Born charges", "method": {"name": "HSE06 perturbation theory, with the ions held, on the structure from r²SCAN+rVV10", "program": "dft", "known_error": "In our tests of HSE06 on 19 crystals without moments, the electronic permittivity was typically 2% from the measured one, and at worst 35% too low."}, "notes": ["Those differ slightly, which adds to the error of any difference between the runs, and can by itself fail a check.", "The indices and the reflectance, at normal incidence, hold well below the gap and above the vibrations, and the polarisability is by Clausius and Mossotti's relation. A single permittivity is a mean over directions, and the single index and the reflectance follow from the mean electronic permittivity. The principal indices are listed lowest first, and the birefringence is their spread.", "Tensors have x along a and y in the plane of a and b, and a Born tensor is that of the atom at its site's listed position, with a row for each direction of the field. An element's sites are numbered in the structure's order.", "The remaining notes are on the crystal's structure and ground state.", "The gap in r²SCAN+rVV10 is typically 20 to 30% too narrow, by our tests."], "caution": "Some of these results are doubtful; see the notes after them.", "values": {"electronic_permittivity": 4.67, "refractive_index": 2.16, "principal_refractive_indices": [2.153, 2.153, 2.178], "birefringence": 0.026, "reflectance_below_the_gap": 0.135, "electronic_polarisability_Å3_per_formula_unit": 43.3, "electronic_permittivity_tensor": [[4.63, 0, 0], [0, 4.63, 0], [0, 0, 4.75]], "born_charges_e": [{"site": "Ba1", "mean": 2.88, "tensor": [[2.97, 0, 0], [0, 2.97, 0], [0, 0, 2.69]]}, {"site": "Ba2", "mean": 2.86, "tensor": [[2.64, 0, 0], [0, 2.64, 0], [0, 0, 3.28]]}, {"site": "P", "mean": 2.62, "tensor": [[2.38, 0, 0], [0, 2.38, 0], [0, 0, 3.12]]}, {"site": "S1", "mean": -1.75, "tensor": [[-1.07, 0, 0], [0, -1.07, 0], [0, 0, -3.1]]}, {"site": "S2", "mean": -1.72, "tensor": [[-2.0, 0.33, -0.16], [0.33, -1.62, 0.09], [-0.13, 0.08, -1.55]]}]}, "structure": {"cell": {"a": 6.623, "c": 8.668}, "sites": [["Ba", "1a", 0, 0, 0], ["Ba", "2d", "1/3", "2/3", 0.3688], ["P", "2d", "1/3", "2/3", 0.7828], ["S", "2d", "1/3", "2/3", 0.0149], ["S", "6i", 0.1689, 0.8311, 0.692]], "relaxed_in": "r²SCAN+rVV10", "starting_structure": "a calculated one from the Materials Project"}, "ground_state": {"method": "r²SCAN+rVV10", "program": "dft", "energy_above_hull_meV_per_atom": 0, "magnetic_order": "none"}, "notes_on_the_results": {"notes": ["The field's k-mesh was a little too coarse. So HSE06's response is corrected by two thirds of the change that r²SCAN shows from that mesh to a converged one, since HSE06's electronic permittivity changed by about that share in our tests. Uncorrected, the mean electronic permittivity is 4.60.", "The structure's stability wasn't tested in HSE06. In r²SCAN+rVV10 a vibration at Γ is imaginary, at 37i cm⁻¹."]}, "run_times": {"this_property": ["HSE06 single point (13 atoms, 18 k-points): 14 s on 16 vCPUs (AMD EPYC).", "HSE06 DFPT permittivity and Born charges with their ground state (13 atoms, 18 k-points): 4.0 min on 16 vCPUs (AMD EPYC).", "r²SCAN DFPT permittivity and Born charges with their ground state (13 atoms, 18 k-points): 45 s on 4 vCPUs (AMD EPYC).", "r²SCAN DFPT permittivity and Born charges with their ground state (13 atoms, 48 k-points, 48-point k-mesh for the density and further k-points of its own for the field's response): 20 s on 16 vCPUs (AMD EPYC).", "Together these used 75 vCPU-minutes."]}}